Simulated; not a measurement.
{"formula": "YNi2B2C", "space_group": "I4/mmm", "property": "Bader charges", "method": {"name": "r²SCAN, with Bader's analysis of the density", "program": "our DFT code", "known_error": "In our tests on over 100 crystals, our DFT code's and VASP's mean charges of an element differed by 0.01 e in the median, and by about 0.3 e at most, in perchlorates, where our DFT code's match a calculation with all the electrons."}, "notes": ["A Bader charge is not an oxidation state: in a salt it's usually smaller, and in an alloy it also counts how the atoms share the space.", "Our own script averages the atoms' charges, and gives any maximum of the density on a bond between two like atoms of a non-metal or metalloid to those atoms.", "Electrons between the atoms, as in an electride, count as an atom's unless the density has a maximum there."], "values": {"mean_charges_e": {"Y": 1.85, "Ni": -0.14, "B": 0.47, "C": -2.52}, "mean_basin_volumes_Å3": {"Y": 13.2, "Ni": 12.0, "B": 6.6, "C": 14.2}}, "structure": {"cell": {"a": 3.519, "c": 10.404}, "sites": [["Y", "2a", 0, 0, 0], ["Ni", "4d", 0, 0.5, 0.25], ["B", "4e", 0, 0, 0.3565], ["C", "2b", 0, 0, 0.5]], "relaxed_in": "r²SCAN", "starting_structure": "a calculated one from the Materials Project"}, "ground_state": {"method": "r²SCAN", "program": "our DFT code", "energy_above_hull_meV_per_atom": 0, "magnetic_order": "none"}, "run_times": {"this_property": ["Our DFT code, r²SCAN single point with Bader charges (6 atoms, 1,600 k-points): 19 s on 4 vCPUs (Intel Xeon)."]}}